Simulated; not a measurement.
{"formula": "Cu2(PO4)(OH)", "space_group": "P2_1/c", "property": "orbital make-up of the electronic states", "method": {"name": "r²SCAN+U (U = 3 eV on Cu), with Löwdin's projections of the states", "program": "our DFT code", "known_error": "In our tests on eleven compounds of Cr to Ni, VASP's U, which acts on other orbitals than our DFT code's, gave the d states 1 to 9 points more of the valence edge, in one made the lowest empty state another band's, and moved the d states' centre up by up to 0.4 eV and the anion's p down by up to 0.6 in the five where those were compared, while another choice of orbitals often changes a share by 10 to 60% of itself."}, "notes": ["Our DFT code projects the states on free atoms' orbitals, made orthogonal by Löwdin's method, and our own script averages over energy, so counts and shares are approximate.", "A shell's centre is the mean energy of the middle 80% of its filled states, over all its element's atoms, and its marks are the means around their 10% and 90% points. Its count includes its share of the bonds, so a formally empty shell has one too.", "What a shell has below the lowest energy that is counted, as in the 2s bands of N, O and F, is left out, so its count can be short.", "Energies are from the valence-band top, and states are counted down to −12 eV. A shell may have gaps between its marks, so its centre is a mean and needn't be a level. Weight in a distant band can pull a mark far out, and the centre too.", "The U lowers the filled states of the shell that it acts on and raises the empty ones, so these figures depend on its size.", "The shares of the highest filled and the lowest empty state are means over any states that are degenerate with them. Those within 0.3 eV can differ, since a flatter band nearby can outweigh that state.", "The rest of the states lies in shells that aren't named, such as most elements' outer s, or in no orbital, as between the atoms. Most metals' empty p shells aren't projected on, so their neighbours' counts and shares take in part of that weight.", "The remaining notes are on the crystal's structure and ground state.", "In our tests on ten oxides and oxychlorides of divalent Cu, the gap in r²SCAN with a U missed measured ones by 0.4 eV on average, and was from 1.0 too narrow to 0.4 too wide.", "r²SCAN+U can choose the wrong magnetic order, or give one to a crystal that really has none."], "caution": "The crystal's structure or ground state is in some doubt; see the notes after the results.", "structure": {"cell": {"a": 5.887, "b": 8.387, "c": 9.964, "beta": 126.12}, "sites": [["Cu", "4e", 0.1258, 0.126, 0.1376], ["Cu", "4e", 0.2478, 0.5018, 0.9983], ["H", "4e", 0.4118, 0.2102, 0.4224], ["P", "4e", 0.2395, 0.7483, 0.2333], ["O", "4e", 0.1103, 0.7291, 0.8278], ["O", "4e", 0.1349, 0.5879, 0.1341], ["O", "4e", 0.1379, 0.6161, 0.6027], ["O", "4e", 0.3772, 0.1034, 0.376], ["O", "4e", 0.4406, 0.2493, 0.6454]], "relaxed_in": "r²SCAN+U (U = 3 eV on Cu)", "starting_structure": "a measured one from the Crystallography Open Database"}, "values": {"filled_shells": {"Cu 3d": {"electrons_per_atom": 9.2, "centre_eV": -3.28, "lower_mark_eV": -5.7, "upper_mark_eV": -1.3}, "H 1s": {"electrons_per_atom": 0.3, "centre_eV": -6.62, "lower_mark_eV": -7.5, "upper_mark_eV": -3.1}, "P 3p": {"electrons_per_atom": 1.1, "centre_eV": -5.33, "lower_mark_eV": -7.1, "upper_mark_eV": -2.2}, "O 2p": {"electrons_per_atom": 5.1, "centre_eV": -3.48, "lower_mark_eV": -7.0, "upper_mark_eV": -0.6}}, "shares_within_0.3_eV_of_the_valence_band_top_percent": {"O 2p": 73, "Cu 3d": 24, "the rest": 2}, "shares_within_0.3_eV_of_the_conduction_band_bottom_percent": {"Cu 3d": 71, "O 2p": 23, "P 3p": 1, "the rest": 5}, "shares_of_the_highest_filled_state_percent": {"O 2p": 67, "Cu 3d": 30, "P 3p": 1, "the rest": 3}, "shares_of_the_lowest_empty_state_percent": {"Cu 3d": 75, "O 2p": 17, "P 3p": 1, "the rest": 6}}, "ground_state": {"method": "r²SCAN+U", "program": "our DFT code", "energy_above_hull_meV_per_atom": 0, "magnetic_order": "antiferromagnetic"}, "notes_on_the_results": {"notes": ["The remaining notes are on the crystal's structure and ground state.", "The crystal's relaxation began in space group Pnnm with 36 atoms in the primitive cell, and didn't keep that symmetry.", "The electrons with a U may settle in several states, and this is the lowest that a search found in this cell."]}, "run_times": {"this_property": ["Our DFT code, r²SCAN+U single point with density of states (72 atoms, 3×3×3 k-mesh, 252-point k-mesh for the density of states, spin-polarised): 9.5 min on 16 vCPUs (AMD EPYC)."]}}